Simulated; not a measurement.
{"material": "amorphous SiO₂/largely crystalline HfO₂ with an oxide layer of 75% B and 25% P", "family": "dipole layers between amorphous silica and largely crystalline hafnia", "design": {"dopant": "P", "codopant": "B", "share": 75}, "added_cations_1e14_per_cm2": {"B": 5.44, "P": 1.81}, "method": "Learned potentials made this structure. NEP89 quenched the two films, and PET-MAD relaxed them, and then, with every mass set to 25 u, melted the middle of the stack at 5000 K, held it at 3200 K for 4.5 ps, cooled it to 1400 K in 9 ps and then to 100 K, and relaxed it. r²SCAN at 500 eV (PAW, Γ point, dipole correction) then relaxed it for up to 12 steps, towards 0.12 eV/Å. Atoms tagged 0 stayed where the potentials put them, and those tagged 2 moved as one body. The undoped stacks' and crystalline oxides' values were calculated beforehand in the DFT code, with the same PAW files. A threshold shift is the vacuum step of a blank, which is the same stack with a layer of HfO₂, less this stack's. In trials with P alone, no chain of bonds joined the silica to the hafnia in 3 of 16 cells. The shift of such a cell is that of two separate faces with the oxide between them, and not of a bonded gate stack.", "check_against_measurements": "This method missed its check: for six elements, differences between mean shifts were 0.32 V off, where 0.25 was allowed and predicting no change gives 0.44. That supports a large change's direction, and not its size. The other quantities are unchecked. No measured shift was compared for B. No measured shift was compared for P.", "limits": "There is no silicon channel, gate metal or fixed charge, and the layer was put at the interface by hand. The potentials have no explicit long-range electrostatics. PET-MAD's energies favour large dipoles more than r²SCAN's do, so it probably exaggerates differences between layers. The slab's free faces can set its gap. The melt's height is fixed by an assumed volume for each oxide, which the added thickness mostly repeats.", "note": "This is one small glass. Its step scatters from glass to glass by 0.6 to 1.2 V, depending on the layer, so only the mean of many is a prediction. A state's shares are as the DFT code divides it among the atoms, and another division would give other shares.", "zero_of_the_shifts": "The blank only adds HfO₂ to HfO₂, which should shift nothing, yet its vacuum step lies 0.26 ± 0.05 V from that of the stack with no layer, for an unknown cause. So the zero of these shifts is unsure by about that much, and those from the blank were mostly more negative than the measured ones.", "threshold_shift_of_all_cells_V": {"mean": -0.31, "standard_error": 0.099, "cells": 124, "mean_from_the_stack_with_no_layer": -0.061}, "r2SCAN": {"vacuum_step_hafnia_less_silica_eV": -1.012, "slab_gap_eV": 4.035, "highest_filled_state_shares": {"O": 0.95, "Si": 0.0, "Hf": 0.05, "P": 0.0, "B": 0.0}, "lowest_empty_state_shares": {"O": 0.41, "Si": 0.0, "Hf": 0.58, "P": 0.0, "B": 0.01}, "threshold_shift_V": -0.845, "largest_force_left_eV_per_angstrom": 0.102, "dopants": {"B": {"effective_coordination_number": 2.95, "oxygen_bond_angstrom": 1.369, "share_of_its_oxygens_on_Si": 0.44, "share_of_its_oxygens_on_Hf": 0.44}, "P": {"effective_coordination_number": 3.98, "oxygen_bond_angstrom": 1.541, "share_of_its_oxygens_on_Si": 0.25, "share_of_its_oxygens_on_Hf": 0.75}}, "Si_O_Si_bridges": 41, "oxygens_on_one_Si": 14, "O_O_bonds": 0}, "structure_from_the_learned_potentials": {"cell_angstrom": [10.5, 10.5, 29.0], "elements": "O O Si O Si O O O O O Si Si O O O O O O O Si O O Si O O O O O Si O O O O Si O Si O Si O O Si O O O Si O O O Si O Si Si Si Si Si O O O O O O O O O Si Si Si Si O Si O Si Hf O O O Hf Hf O O O O O O Hf Hf O O O O O O O O O O O O O O O Hf Hf O O Hf Hf O O Hf Hf O O O Hf O O Hf Hf Hf O Hf O O O O O Hf O O Hf Hf O Hf O O O O Hf Hf O O Hf Hf O O O O O O P O B O B P O B B O O B B O O O", "tags": "0001001101111000001110110011010100000101011001001011111111001111100000001122122121212221211112212222221121111222212211221121211222112111121211121111111111111111111111", "positions_angstrom": [[3.497, 2.172, 6.345], [4.709, 10.22, 8.672], [0.591, 2.062, 8.707], [7.435, 2.535, 9.402], [2.102, 1.363, 6.355], [1.678, 7.81, 5.247], [0.502, 2.149, 10.324], [4.118, 1.858, 13.185], [9.574, 1.588, 8.363], [8.564, 0.307, 10.522], [6.863, 3.973, 9.764], [9.15, 5.356, 11.502], [5.48, 3.826, 10.553], [1.025, 2.388, 5.69], [9.637, 4.157, 6.438], [4.038, 8.484, 5.899], [7.383, 0.137, 8.314], [5.687, 0.768, 6.505], [4.827, 8.042, 10.973], [5.156, 3.124, 13.342], [9.283, 2.246, 12.574], [10.448, 8.305, 8.98], [4.774, 0.963, 9.727], [7.955, 4.622, 10.729], [1.365, 6.654, 7.628], [8.922, 6.267, 8.058], [7.853, 8.394, 9.694], [2.367, 7.748, 9.892], [2.509, 8.99, 6.005], [6.552, 8.441, 15.926], [2.26, 10.498, 5.48], [3.516, 1.23, 10.737], [4.19, 7.248, 8.276], [8.236, 1.189, 9.182], [9.948, 6.637, 5.712], [6.011, 10.142, 7.646], [7.526, 5.428, 6.018], [3.9, 7.19, 9.914], [5.747, 3.474, 6.42], [2.09, 7.835, 13.918], [4.978, 2.168, 6.959], [8.596, 5.833, 12.943], [10.424, 4.356, 11.718], [4.911, 2.234, 8.602], [9.001, 5.64, 6.567], [8.015, 7.863, 19.221], [5.216, 6.1, 6.38], [1.629, 1.094, 7.904], [0.214, 2.767, 11.796], [0.963, 3.523, 8.067], [2.484, 6.777, 15.146], [9.123, 7.406, 9.273], [1.84, 9.469, 13.954], [2.872, 1.288, 12.267], [7.347, 9.715, 10.637], [3.986, 5.68, 10.529], [5.4, 3.602, 14.873], [1.602, 2.33, 12.522], [6.573, 4.87, 8.473], [2.074, 9.091, 7.558], [7.019, 9.053, 12.067], [6.058, 0.347, 10.573], [4.919, 8.77, 13.651], [2.22, 10.311, 12.591], [5.683, 8.149, 12.392], [6.244, 4.941, 6.866], [4.938, 7.596, 6.908], [1.471, 7.997, 8.553], [6.199, 8.6, 7.18], [1.042, 6.544, 6.029], [1.518, 5.007, 5.745], [0.704, 3.779, 6.464], [9.995, 7.574, 19.721], [2.36, 2.807, 16.309], [6.556, 6.554, 21.938], [10.056, 4.031, 21.748], [4.892, 1.0, 17.999], [8.305, 5.439, 22.23], [8.301, 9.318, 23.684], [8.674, 5.686, 20.053], [6.555, 4.029, 21.746], [9.337, 2.249, 19.33], [3.055, 6.553, 21.939], [10.247, 9.377, 18.874], [4.805, 5.44, 22.23], [1.304, 0.191, 22.216], [8.308, 6.879, 23.75], [2.773, 10.172, 15.044], [10.054, 1.31, 21.93], [3.557, 7.537, 16.089], [2.076, 7.883, 19.141], [5.457, 0.503, 15.968], [5.102, 0.247, 19.881], [4.802, 9.319, 23.688], [4.805, 6.878, 23.753], [1.066, 3.447, 18.338], [6.552, 9.282, 21.734], [4.803, 4.065, 23.699], [10.055, 6.556, 21.928], [4.803, 1.623, 23.744], [10.055, 9.285, 21.732], [6.556, 8.028, 23.32], [3.863, 4.131, 16.277], [5.424, 7.517, 19.341], [3.055, 9.28, 21.733], [7.324, 3.452, 16.524], [1.826, 9.813, 18.57], [8.139, 10.455, 20.15], [6.354, 6.679, 12.713], [1.304, 5.439, 22.229], [10.055, 8.027, 23.315], [1.306, 4.065, 23.701], [1.304, 1.622, 23.746], [3.444, 5.255, 17.852], [3.055, 8.028, 23.321], [3.054, 1.306, 21.928], [9.575, 6.608, 10.612], [4.387, 9.244, 15.586], [10.055, 2.772, 23.328], [6.554, 2.772, 23.326], [0.782, 8.638, 16.603], [7.371, 10.424, 15.869], [8.303, 4.065, 23.702], [1.558, 0.205, 20.161], [3.053, 4.029, 21.745], [1.107, 6.4, 15.983], [3.138, 5.33, 14.862], [4.803, 0.19, 22.214], [1.3, 6.878, 23.75], [6.554, 1.306, 21.932], [9.046, 0.52, 18.49], [9.823, 4.096, 19.198], [8.304, 1.623, 23.748], [2.988, 6.207, 19.478], [8.052, 1.672, 16.83], [6.94, 10.32, 17.958], [0.897, 1.045, 17.516], [1.303, 9.318, 23.686], [6.861, 6.186, 18.916], [8.304, 0.193, 22.215], [6.914, 3.99, 19.329], [1.151, 5.601, 20.056], [6.482, 9.257, 19.668], [3.054, 2.772, 23.324], [4.473, 4.368, 12.519], [6.708, 2.66, 12.788], [3.725, 9.926, 17.589], [3.071, 1.895, 18.462], [7.482, 6.527, 14.825], [9.277, 9.862, 16.356], [8.043, 2.272, 13.538], [7.851, 0.863, 14.101], [4.637, 4.68, 11.198], [8.698, 4.379, 17.558], [7.461, 6.373, 13.465], [1.805, 2.297, 17.673], [10.302, 6.811, 17.908], [6.137, 4.192, 20.359], [10.44, 9.428, 15.795], [8.232, 3.306, 14.644], [5.424, 2.966, 17.303], [6.844, 7.086, 15.893], [0.533, 7.248, 16.859], [6.594, 6.199, 16.932], [5.074, 5.082, 20.179], [0.285, 9.696, 14.497]]}, "structure_after_r2SCAN": {"cell_angstrom": [10.5, 10.5, 29.0], "elements": "O O Si O Si O O O O O Si Si O O O O O O O Si O O Si O O O O O Si O O O O Si O Si O Si O O Si O O O Si O O O Si O Si Si Si Si Si O O O O O O O O O Si Si Si Si O Si O Si Hf O O O Hf Hf O O O O O O Hf Hf O O O O O O O O O O O O O O O Hf Hf O O Hf Hf O O Hf Hf O O O Hf O O Hf Hf Hf O Hf O O O O O Hf O O Hf Hf O Hf O O O O Hf Hf O O Hf Hf O O O O O O P O B O B P O B B O O B B O O O", "tags": "0001001101111000001110110011010100000101011001001011111111001111100000001122122121212221211112212222221121111222212211221121211222112111121211121111111111111111111111", "positions_angstrom": [[3.497, 2.172, 6.345], [4.709, 10.22, 8.672], [0.591, 2.062, 8.707], [7.405, 2.514, 9.361], [2.102, 1.363, 6.355], [1.678, 7.81, 5.247], [0.567, 2.128, 10.316], [4.266, 1.838, 13.128], [9.574, 1.588, 8.363], [8.575, 0.315, 10.519], [6.932, 3.977, 9.746], [9.272, 5.326, 11.436], [5.574, 3.872, 10.565], [1.025, 2.388, 5.69], [9.637, 4.157, 6.438], [4.038, 8.484, 5.899], [7.383, 0.137, 8.314], [5.687, 0.768, 6.505], [4.87, 8.005, 10.929], [5.27, 3.127, 13.271], [9.392, 2.325, 12.504], [10.448, 8.305, 8.98], [4.805, 0.968, 9.712], [8.13, 4.553, 10.62], [1.365, 6.654, 7.628], [8.922, 6.267, 8.058], [7.856, 8.4, 9.661], [2.37, 7.737, 9.888], [2.509, 8.99, 6.005], [6.782, 8.423, 15.856], [2.26, 10.498, 5.48], [3.562, 1.297, 10.696], [4.19, 7.248, 8.276], [8.236, 1.189, 9.182], [9.948, 6.637, 5.712], [6.011, 10.142, 7.646], [7.526, 5.428, 6.018], [3.9, 7.169, 9.902], [5.747, 3.474, 6.42], [2.315, 7.81, 13.811], [4.978, 2.168, 6.959], [8.684, 5.718, 12.884], [10.596, 4.392, 11.637], [4.911, 2.234, 8.602], [9.001, 5.64, 6.567], [8.384, 7.895, 19.113], [5.216, 6.1, 6.38], [1.629, 1.094, 7.904], [0.342, 2.798, 11.77], [0.963, 3.523, 8.067], [2.707, 6.767, 15.048], [9.126, 7.413, 9.26], [2.061, 9.438, 13.866], [2.988, 1.313, 12.24], [7.368, 9.714, 10.62], [3.982, 5.656, 10.502], [5.561, 3.618, 14.772], [1.715, 2.342, 12.506], [6.573, 4.87, 8.473], [2.074, 9.091, 7.558], [7.071, 9.024, 12.038], [6.069, 0.327, 10.57], [5.042, 8.629, 13.618], [2.414, 10.31, 12.526], [5.767, 8.064, 12.316], [6.244, 4.941, 6.866], [4.938, 7.596, 6.908], [1.471, 7.997, 8.553], [6.199, 8.6, 7.18], [1.042, 6.544, 6.029], [1.518, 5.007, 5.745], [0.704, 3.779, 6.464], [10.442, 7.674, 19.557], [2.659, 2.779, 16.025], [7.051, 6.553, 21.722], [10.551, 4.03, 21.532], [5.239, 1.011, 17.856], [8.8, 5.437, 22.014], [8.796, 9.316, 23.468], [9.08, 5.687, 19.888], [7.051, 4.028, 21.53], [9.824, 2.305, 19.144], [3.55, 6.552, 21.723], [10.587, 9.444, 18.664], [5.3, 5.438, 22.014], [1.799, 0.19, 22.0], [8.804, 6.878, 23.534], [2.971, 10.129, 14.993], [10.55, 1.309, 21.714], [3.683, 7.567, 16.064], [2.235, 7.949, 19.021], [5.691, 0.496, 15.822], [5.508, 0.296, 19.745], [5.298, 9.317, 23.472], [5.3, 6.877, 23.537], [1.467, 3.487, 18.055], [7.047, 9.281, 21.518], [5.298, 4.064, 23.483], [10.55, 6.555, 21.712], [5.298, 1.622, 23.528], [10.55, 9.284, 21.516], [7.051, 8.027, 23.104], [4.14, 4.143, 16.189], [5.738, 7.551, 19.237], [3.55, 9.278, 21.518], [7.669, 3.506, 16.557], [2.155, 9.879, 18.333], [8.536, 10.516, 19.927], [6.472, 6.59, 12.533], [1.799, 5.438, 22.013], [10.55, 8.025, 23.099], [1.801, 4.064, 23.485], [1.8, 1.621, 23.531], [3.828, 5.326, 17.753], [3.55, 8.027, 23.105], [3.549, 1.304, 21.712], [9.601, 6.64, 10.602], [4.606, 9.217, 15.53], [10.55, 2.771, 23.112], [7.05, 2.77, 23.11], [0.977, 8.566, 16.401], [7.606, 10.424, 15.75], [8.799, 4.063, 23.486], [1.993, 0.218, 19.947], [3.548, 4.028, 21.529], [1.313, 6.325, 15.817], [3.442, 5.365, 14.788], [5.298, 0.188, 21.998], [1.795, 6.876, 23.534], [7.05, 1.305, 21.716], [9.434, 0.617, 18.29], [10.303, 4.162, 19.021], [8.8, 1.622, 23.532], [3.412, 6.396, 19.302], [8.349, 1.686, 16.72], [7.21, 10.348, 17.785], [1.147, 1.069, 17.268], [1.798, 9.316, 23.47], [7.238, 6.233, 18.863], [8.8, 0.191, 21.999], [7.394, 3.889, 19.076], [1.673, 5.576, 19.869], [6.874, 9.295, 19.483], [3.55, 2.77, 23.108], [4.496, 4.342, 12.482], [6.837, 2.707, 12.709], [4.107, 9.854, 17.525], [3.348, 1.815, 18.165], [7.503, 6.469, 14.689], [9.503, 9.846, 16.188], [8.162, 2.33, 13.474], [8.005, 0.905, 13.994], [4.668, 4.685, 11.176], [9.183, 4.387, 17.374], [7.536, 6.283, 13.344], [2.104, 2.29, 17.385], [10.596, 6.775, 17.791], [6.652, 4.132, 20.133], [10.645, 9.377, 15.624], [8.363, 3.339, 14.591], [5.713, 2.97, 17.22], [7.047, 7.064, 15.816], [0.756, 7.188, 16.691], [6.922, 6.189, 16.891], [5.637, 5.078, 19.961], [0.493, 9.672, 14.337]]}, "run_times": ["melt and quench of 2 cells with the learned potential PET-MAD, 64 runs (166 atoms): 1,981 to 5,864 s each on 4 vCPUs (AMD EPYC, Intel Xeon).", "r²SCAN relaxation, 127 runs (166 atoms): 99 to 917 s each on 16 vCPUs (AMD EPYC, Intel Xeon).", "HSE06 single point, 4 runs (166 atoms): 399 to 1,049 s each on 16 vCPUs (AMD EPYC, Intel Xeon)."]}